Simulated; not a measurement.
{"formula": "LiCa3OsO6", "space_group": "R-3c", "property": "relaxed structure and ground state", "method": {"name": "optB88-vdW", "program": "VASP 6.6.1", "in_general": "The crystal is relaxed with density functional theory in VASP, a plane-wave PAW code, using optB88-vdW, a nonlocal van der Waals functional, with spin. DFT starts from a learned potential's guess (PET-MAD or PET-OMat) where that lies near the starting structure, and from the starting structure too where the guess goes far. A few collinear magnetic orders are tried wherever a moment survives, and the relaxation keeps the starting symmetry unless such an order lowers it. All this is at 0 K, for perfectly ordered crystals, without zero-point energy, spin–orbit coupling or a Hubbard U. VASP gives the energies, forces and stresses, and our own optimiser moves the atoms and the cell, with the stress corrected for the finite cutoff."}, "values": {"volume_Å3_per_atom": 12.13, "density_g_per_cm3": 5.15, "formation_energy_eV_per_atom": -2.573, "band_gap_eV": 0.78, "least_direct_gap_eV": 0.78, "magnetic_order": "antiferromagnetic", "net_spin_moment_μB_per_formula_unit": 0.0, "largest_atomic_spin_moment_μB": 1.22}, "structure": {"cell": {"a": 9.268, "c": 10.762}, "sites": [["Li", "6a", 0, 0, 0.25], ["Ca", "18e", 0.355, 0, 0.25], ["Os", "6b", 0, 0, 0], ["O", "36f", 0.0281, 0.1852, 0.3927]], "relaxed_in": "optB88-vdW", "starting_structure": "a measured one from the Crystallography Open Database", "before_relaxation": {"space_group": "R-3c", "cell": {"a": 9.274, "c": 10.78}, "sites": [["Li", "6a", 0, 0, 0.25], ["Ca", "18e", 0.3543, 0, 0.25], ["Os", "6b", 0, 0, 0], ["O", "36f", 0.0277, 0.1835, 0.3943]]}}, "measured": ["Measured at 290 K: a = 9.274 Å and c = 10.780 Å (Shi et al., Journal of the American Chemical Society, 2010; COD 4102563). The relaxed volume is 0.3% smaller. In the measured cell, the relaxed fractional coordinates put every atom within 0.03 Å of its measured place."], "notes_on_the_results": {"notes": ["Relaxed LiCa₃OsO₆: space group R-3c, 22 atoms in the primitive cell, 12.13 Å³ per atom, 5.15 g/cm³", "Neighbours: Li has 6 O at 2.22 Å [distorted LiO₆ trigonal prism]. Ca has 8 O at 2.31 to 2.74 Å. Os has 6 O at 1.97 Å [OsO₆ octahedron]. O has 1 Os at 1.97 Å, 1 Li at 2.22 Å and 4 Ca at 2.31 to 2.74 Å. The shortest Li–Os distance is 2.69 Å, Ca–Os 3.13 Å, Li–Ca 3.29 Å and Ca–Ca 3.49 Å.", "Formation energy: −2.573 eV per atom, from bcc Li (space group Im-3m), fcc Ca (space group Fm-3m), hcp Os (space group P6_3/mmc) and O₂ molecules.", "Magnetism: antiferromagnetic, with no net moment. Spins are opposed in all of the Os–Os pairs at 5.38 Å and in all at 5.64 Å. The spins form alternating (101) layers, 3.2 Å apart. The moments within atomic spheres, whose radii are about 0.4 of each atom's shortest bond and so grow with it, are Os ±1.22, O ±0.11 μB.", "This is the lowest state found from seven collinear starts. On the structure relaxed from parallel spins, rougher runs with fewer k-points give the states these energies in meV per Os, by the share of Os–Os pairs that are opposed: this order (all at 5.39 Å, all at 5.65 Å and none at 6.45 Å), −82; all at 5.39 Å, 1/3 at 5.65 Å and 2/3 at 6.45 Å, −58; half at 5.39 Å, half at 5.65 Å and all at 6.45 Å, −52; half at 5.39 Å, half at 5.65 Å and 1/3 at 6.45 Å, −47; parallel, 0. With each relaxed and with the full k-points, this state lies 84 meV per Os below parallel spins. The list leaves out further states, from −36 up.", "Band gap (optB88-vdW): 0.78 eV, direct, at the zone-boundary point k = (0.5, 0, 0.5). Here k is in the reciprocal axes of the conventional cell."]}, "run_times": {"this_calculation": ["The learned potential PET-MAD, first guess at the structure, which DFT may not use (22 atoms): 15 s on 4 vCPUs (Intel Xeon).", "VASP, optB88-vdW single point, 13 runs: from 39 s (22 atoms, 54 k-points, light settings) to 10 min (44 atoms, 32 k-points, spin-polarised, light settings) on 32 vCPUs, summing to 59 min.", "The learned potential PET-OMat, finite-difference Hessian to precondition DFT's relaxation, 2 runs (22 atoms): 10 to 14 s each on 4 vCPUs (AMD EPYC).", "VASP, optB88-vdW relaxation, 2 runs (22 atoms, 54 k-points, spin-polarised, 3 steps): 4.7 to 5.2 min each on 32 vCPUs.", "VASP, optB88-vdW single point with band energies (22 atoms, 108 k-points, bands at 194 k-points, spin-polarised): 15 min on 32 vCPUs (AMD EPYC).", "Together these used 45 vCPU-hours."]}}